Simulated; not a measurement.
{"formula": "VMn2NiP2", "space_group": "Pmc2_1", "property": "orbital make-up of the electronic states", "method": {"name": "r²SCAN, with Löwdin's projections of the states", "program": "our DFT code", "known_error": "In our tests on 61 crystals, our DFT code and VASP agreed within 0.05 eV on a centre and 1 point on a share nine times in ten, but another choice of orbitals often changes a share by 10 to 60% of itself, and typically moves a centre by 0.1 eV, or by 0.3 for an early metal's d and 0.7 for a metal's p."}, "notes": ["Our DFT code projects the states on free atoms' orbitals, made orthogonal by Löwdin's method, and our own script averages over energy, so counts and shares are approximate.", "A shell's centre is the mean energy of the middle 80% of its filled states, over all its element's atoms, and its marks are the means around their 10% and 90% points. Its count includes its share of the bonds, so a formally empty shell has one too.", "Energies are from the Fermi level, and states are counted down to −12 eV, or −17 for V 3d and P 3p. A shell may have gaps between its marks, so its centre is a mean and needn't be a level. Weight in a distant band can pull a mark far out, and the centre too.", "Densities of states are of both spins, and are converged to about 5%, except beside narrow peaks and in dips. Those at the Fermi level are averaged over about 0.1 eV, so beside a steep edge they take in its tail.", "The rest of the states lies in shells that aren't named, such as most elements' outer s, or in no orbital, as between the atoms. Most metals' empty p shells aren't projected on, so their neighbours' counts and shares take in part of that weight.", "The remaining notes are on the crystal's structure and ground state.", "A non-collinear magnetic order, of which none was calculated, may be lower.", "r²SCAN can give a metal moments that are too large, or that the real one lacks, and can choose the wrong order.", "r²SCAN's large moments on Mn made several metals' volumes over 5% too large in our tests."], "caution": "The crystal's structure or ground state is in some doubt; see the notes after the results.", "values": {"filled_shells": {"V 3d": {"electrons_per_atom": 4.1, "centre_eV": -2.12, "lower_mark_eV": -5.8, "upper_mark_eV": -0.4}, "Mn 3d": {"electrons_per_atom": 5.8, "centre_eV": -2.72, "lower_mark_eV": -5.3, "upper_mark_eV": -0.7}, "Ni 3d": {"electrons_per_atom": 8.8, "centre_eV": -2.78, "lower_mark_eV": -5.0, "upper_mark_eV": -1.2}, "P 3p": {"electrons_per_atom": 3.9, "centre_eV": -5.33, "lower_mark_eV": -7.3, "upper_mark_eV": -2.1}}, "states_at_the_fermi_level_per_eV_per_atom": 0.14, "mean_states_per_eV_per_atom_in_ranges_from_the_fermi_level": {"−1.5 to 0 eV": 0.75, "−0.3 to 0 eV": 0.5, "0 to 0.3 eV": 0.38, "0 to 1.5 eV": 0.68}, "shares_at_the_fermi_level_percent": {"Mn 3d": 49, "V 3d": 27, "Ni 3d": 8, "P 3p": 7, "the rest": 9}, "states_at_the_fermi_level_per_eV_per_atom_of_its_element": {"V 3d": 0.23, "Mn 3d": 0.21, "Ni 3d": 0.069, "P 3p": 0.029}}, "structure": {"cell": {"a": 3.563, "b": 6.868, "c": 5.994}, "sites": [["V", "2a", 0, 0.0779, 0], ["Mn", "2a", 0, 0.3097, 0.3953], ["Mn", "2b", 0.5, 0.4231, 0.0623], ["Ni", "2b", 0.5, 0.1801, 0.6742], ["P", "2a", 0, 0.3718, 0.7697], ["P", "2b", 0.5, 0.1224, 0.2967]], "relaxed_in": "r²SCAN", "starting_structure": "a calculated one, made by putting other elements into a structure from the Materials Project or the Crystallography Open Database and relaxing it with the learned potential PET-OMat"}, "ground_state": {"method": "r²SCAN", "program": "our DFT code", "energy_above_hull_meV_per_atom": 16, "magnetic_order": "antiferromagnetic"}, "notes_on_the_results": {"notes": ["Within 1.5 eV of the Fermi level the density of states, per eV and atom and averaged over about 0.1 eV, is highest (0.99) at −0.90 eV. Within 1.5 eV of the Fermi level it is lowest (0.14) at the Fermi level.", "The remaining notes are on the crystal's structure and ground state.", "In its magnetic order, a distortion strains the crystal by up to 0.4% and shifts atoms by up to 0.04 Å, which is averaged out in the structure that is given.", "The ground state's bands, in r²SCAN, touch or overlap only slightly, and that functional can close a real gap."]}, "run_times": {"this_property": ["Our DFT code, r²SCAN single point with density of states (24 atoms, 150 k-points, 990-point k-mesh for the density of states, spin-polarised): 4.3 min on 16 vCPUs (AMD EPYC)."]}}